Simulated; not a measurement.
{"material": "amorphous SiO₂/largely crystalline HfO₂ with an oxide layer of 50% Ba and 50% In, at 3.6×10¹⁴ cations/cm²", "family": "thinner and thicker dipole layers between amorphous silica and largely crystalline hafnia", "design": {"dopant": "Ba", "codopant": "In", "share": 50, "cations": 4}, "added_cations_1e14_per_cm2": {"Ba": 1.81, "In": 1.81}, "method": "Learned potentials made this structure. NEP89 quenched the two films, and PET-MAD relaxed them, and then, with every mass set to 25 u, melted the middle of the stack at 5000 K, held it at 3200 K for 4.5 ps, cooled it to 1400 K in 9 ps and then to 100 K, and relaxed it. r²SCAN at 500 eV (PAW, Γ point, dipole correction) then relaxed it for up to 12 steps, towards 0.12 eV/Å. Atoms tagged 0 stayed where the potentials put them, and those tagged 2 moved as one body. The undoped stacks' and crystalline oxides' values were calculated beforehand in the DFT code, with the same PAW files. A threshold shift is the vacuum step of a blank, which is the same stack with a layer of HfO₂, less this stack's. The blank's layer has as many cations as this one. What HSE06 adds to the blank is taken from a blank with eight. No cell was tested for whether bonds still join the silica to the hafnia.", "check_against_measurements": "At this dose the method failed its check. With La, Al and Y, mean shifts from the blank were 0.165 V off, where predicting no shift gives 0.166, though the three came out in the measured order. From the stack with no layer, which wasn't the check's zero, they were 0.05 V off. The measured values were interpolated or scaled from other doses, and the other elements and quantities are unchecked at this one. No measured shift was compared for Ba. No measured shift was compared for In.", "limits": "There is no silicon channel, gate metal or fixed charge, and the layer was put at the interface by hand. The potentials have no explicit long-range electrostatics. PET-MAD's energies favour large dipoles more than r²SCAN's do, so it probably exaggerates differences between layers. The slab's free faces can set its gap. The melt's height is fixed by an assumed volume for each oxide, which the added thickness mostly repeats.", "note": "This is one small glass. Its step scatters from glass to glass by 0.6 to 1.2 V, depending on the layer, so only the mean of many is a prediction. A state's shares are as the DFT code divides it among the atoms, and another division would give other shares.", "zero_of_the_shifts": "The blank only adds HfO₂ to HfO₂, which should shift nothing, yet its vacuum step lies 0.21 ± 0.05 V from that of the stack with no layer, for an unknown cause. So the zero of these shifts is unsure by about that much, and those from the blank were mostly more negative than the measured ones.", "threshold_shift_of_all_cells_V": {"mean": -0.468, "standard_error": 0.082, "cells": 128, "mean_from_the_stack_with_no_layer": -0.255}, "r2SCAN": {"vacuum_step_hafnia_less_silica_eV": -0.979, "slab_gap_eV": 3.879, "highest_filled_state_shares": {"O": 0.95, "Si": 0.0, "Hf": 0.04, "In": 0.0, "Ba": 0.01}, "lowest_empty_state_shares": {"O": 0.59, "Si": 0.05, "Hf": 0.05, "In": 0.28, "Ba": 0.02}, "threshold_shift_V": -0.906, "largest_force_left_eV_per_angstrom": 0.083, "dopants": {"Ba": {"effective_coordination_number": 6.7, "oxygen_bond_angstrom": 2.742, "share_of_its_oxygens_on_Si": 0.29, "share_of_its_oxygens_on_Hf": 0.79}, "In": {"effective_coordination_number": 4.08, "oxygen_bond_angstrom": 2.086, "share_of_its_oxygens_on_Si": 0.62, "share_of_its_oxygens_on_Hf": 0.38}}, "Si_O_Si_bridges": 41, "oxygens_on_one_Si": 14, "O_O_bonds": 0}, "structure_from_the_learned_potentials": {"cell_angstrom": [10.5, 10.5, 29.0], "elements": "O O Si O Si Si Si O O O O Si O O O O O O O Si O Si O Si O Si Si O O Si O Si O O O O O Si O O Si O Si Si O O Si O O O O Si Si O O O Si O Si O O O O O O O O Si O Si Si O Hf O O Hf O Hf O O Hf O Hf O O O O O Hf Hf O O Hf O O O O Hf O O Hf O O O O O O O Hf Hf O O O O Hf O Hf O Hf Hf O O Hf Hf Hf O O Hf O O Hf O Hf O O O O Hf O Hf O O O O O O In O Ba Ba O O In", "tags": "011100011011011010010101011011011011110001000101111110110001100010011101221111111222212112211211212112111122122121222221122211212222211122112121111111111", "positions_angstrom": [[1.367, 3.552, 9.386], [1.778, 5.197, 11.402], [6.737, 5.109, 9.886], [3.702, 3.118, 14.195], [2.68, 0.043, 7.591], [1.785, 3.06, 7.889], [7.221, 2.867, 6.274], [6.688, 0.683, 14.174], [9.069, 9.422, 11.41], [1.906, 1.447, 7.822], [6.652, 8.447, 11.576], [1.251, 6.351, 12.408], [5.672, 4.278, 8.978], [10.213, 0.765, 13.467], [4.045, 5.73, 15.194], [3.459, 10.0, 8.937], [9.041, 8.914, 17.422], [0.466, 3.497, 6.964], [2.461, 7.602, 8.916], [2.64, 0.431, 16.171], [6.526, 1.433, 5.873], [8.629, 8.166, 16.032], [8.234, 2.994, 7.627], [7.515, 9.656, 10.937], [9.153, 5.465, 6.897], [5.393, 7.417, 11.561], [10.128, 2.36, 12.947], [6.089, 9.77, 7.107], [6.923, 0.526, 11.551], [6.1, 1.199, 12.756], [8.081, 5.749, 9.215], [0.119, 8.912, 11.219], [1.885, 1.903, 16.374], [5.876, 3.805, 6.487], [10.25, 3.125, 14.345], [8.804, 6.559, 16.164], [5.809, 6.186, 10.623], [1.718, 3.656, 10.967], [10.291, 7.312, 8.21], [7.688, 7.738, 7.685], [4.943, 3.433, 7.798], [2.061, 1.372, 13.187], [8.811, 6.591, 8.017], [9.366, 3.856, 6.744], [3.839, 0.305, 6.443], [4.026, 8.192, 11.041], [5.399, 0.698, 6.839], [0.5, 2.888, 11.725], [4.142, 8.342, 14.834], [5.103, 6.8, 13.005], [3.106, 2.98, 11.487], [7.563, 3.655, 12.491], [3.907, 6.926, 14.116], [5.242, 8.067, 8.897], [7.435, 4.213, 11.019], [0.162, 5.809, 13.44], [3.756, 8.474, 9.468], [8.5, 3.417, 5.355], [6.584, 8.789, 8.274], [4.508, 1.026, 12.624], [7.927, 4.629, 13.716], [1.533, 9.385, 7.294], [3.312, 3.668, 7.587], [7.314, 9.8, 9.323], [9.52, 8.729, 14.789], [0.505, 9.265, 9.687], [5.182, 1.82, 8.03], [1.242, 0.061, 13.556], [6.193, 2.84, 12.821], [3.411, 2.206, 12.903], [1.046, 8.33, 8.473], [1.138, 9.555, 12.321], [8.362, 9.66, 22.111], [4.864, 0.595, 23.638], [4.233, 0.442, 15.856], [10.255, 1.969, 19.802], [1.393, 9.315, 19.979], [5.248, 9.143, 16.258], [7.128, 8.722, 15.607], [4.693, 9.534, 20.031], [8.657, 5.356, 18.212], [10.11, 5.527, 21.829], [1.358, 4.408, 22.115], [3.112, 0.272, 21.826], [3.11, 5.519, 21.82], [4.846, 7.602, 17.477], [10.112, 0.277, 21.818], [4.348, 1.673, 19.181], [10.388, 2.649, 16.451], [6.612, 6.995, 23.211], [1.36, 0.594, 23.639], [2.49, 6.91, 13.286], [3.102, 0.116, 19.39], [1.357, 3.036, 23.589], [4.927, 4.165, 19.94], [8.187, 9.293, 19.938], [4.857, 3.037, 23.593], [9.562, 5.128, 14.88], [3.11, 2.993, 21.633], [6.638, 4.384, 17.882], [8.068, 0.359, 18.095], [8.359, 5.847, 23.645], [6.766, 1.824, 17.753], [1.573, 4.408, 20.057], [10.065, 6.762, 18.838], [8.202, 1.58, 19.793], [10.11, 8.25, 21.632], [6.611, 8.248, 21.628], [6.651, 2.94, 19.407], [10.112, 6.997, 23.217], [4.861, 5.846, 23.634], [2.624, 10.052, 17.554], [10.112, 3.001, 21.631], [4.959, 6.763, 19.893], [3.112, 6.992, 23.208], [3.111, 8.245, 21.624], [10.113, 1.744, 23.213], [6.613, 0.276, 21.821], [6.612, 1.742, 23.216], [3.108, 3.281, 19.435], [8.228, 4.294, 19.906], [8.362, 0.594, 23.639], [1.361, 9.659, 22.11], [3.112, 1.742, 23.217], [10.004, 8.717, 19.303], [1.777, 1.65, 19.695], [8.361, 8.289, 23.584], [5.229, 5.748, 18.265], [4.86, 8.287, 23.582], [8.363, 3.036, 23.587], [4.861, 4.404, 22.114], [6.612, 5.523, 21.823], [8.362, 4.411, 22.116], [7.216, 6.745, 18.517], [6.4, 9.696, 17.97], [3.551, 4.487, 17.738], [1.363, 8.287, 23.583], [4.862, 9.658, 22.11], [8.801, 4.037, 16.47], [6.259, 8.301, 19.469], [1.363, 5.846, 23.64], [8.617, 2.418, 12.439], [6.606, 2.997, 21.636], [0.786, 4.591, 16.056], [10.265, 3.202, 18.328], [9.004, 1.108, 16.28], [2.753, 4.229, 15.712], [10.091, 0.273, 18.737], [6.176, 3.047, 15.632], [2.34, 6.829, 19.488], [1.713, 10.131, 15.027], [0.412, 7.349, 11.43], [8.524, 10.467, 14.564]]}, "structure_after_r2SCAN": {"cell_angstrom": [10.5, 10.5, 29.0], "elements": "O O Si O Si Si Si O O O O Si O O O O O O O Si O Si O Si O Si Si O O Si O Si O O O O O Si O O Si O Si Si O O Si O O O O Si Si O O O Si O Si O O O O O O O O Si O Si Si O Hf O O Hf O Hf O O Hf O Hf O O O O O Hf Hf O O Hf O O O O Hf O O Hf O O O O O O O Hf Hf O O O O Hf O Hf O Hf Hf O O Hf Hf Hf O O Hf O O Hf O Hf O O O O Hf O Hf O O O O O O In O Ba Ba O O In", "tags": "011100011011011010010101011011011011110001000101111110110001100010011101221111111222212112211211212112111122122121222221122211212222211122112121111111111", "positions_angstrom": [[1.367, 3.552, 9.386], [1.407, 5.174, 11.394], [6.722, 5.125, 9.886], [3.434, 3.069, 14.293], [2.68, 0.043, 7.591], [1.785, 3.06, 7.889], [7.221, 2.867, 6.274], [6.419, 0.754, 14.147], [8.968, 9.532, 11.374], [1.906, 1.447, 7.822], [6.613, 8.416, 11.607], [0.956, 6.352, 12.401], [5.672, 4.278, 8.978], [9.957, 0.754, 13.483], [3.66, 5.696, 15.105], [3.459, 10.0, 8.937], [8.545, 8.918, 17.441], [0.466, 3.497, 6.964], [2.461, 7.602, 8.916], [2.199, 0.42, 16.238], [6.526, 1.433, 5.873], [8.174, 8.168, 16.042], [8.234, 2.994, 7.627], [7.399, 9.674, 10.949], [9.153, 5.465, 6.897], [5.336, 7.398, 11.596], [9.882, 2.348, 12.964], [6.089, 9.77, 7.107], [6.665, 0.497, 11.521], [5.847, 1.216, 12.71], [8.081, 5.749, 9.215], [-0.015, 8.946, 11.195], [1.459, 1.904, 16.408], [5.876, 3.805, 6.487], [9.962, 3.148, 14.35], [8.355, 6.561, 16.174], [5.784, 6.181, 10.646], [1.49, 3.63, 10.999], [10.291, 7.312, 8.21], [7.688, 7.738, 7.685], [4.943, 3.433, 7.798], [1.806, 1.368, 13.255], [8.811, 6.591, 8.017], [9.366, 3.856, 6.744], [3.839, 0.305, 6.443], [4.01, 8.212, 11.038], [5.399, 0.698, 6.839], [0.248, 2.829, 11.702], [3.816, 8.321, 14.752], [4.935, 6.775, 13.014], [2.87, 3.014, 11.594], [7.344, 3.635, 12.467], [3.639, 6.902, 14.032], [5.242, 8.067, 8.897], [7.404, 4.194, 10.99], [-0.074, 5.858, 13.517], [3.756, 8.474, 9.468], [8.5, 3.417, 5.355], [6.584, 8.789, 8.274], [4.253, 1.025, 12.639], [7.659, 4.633, 13.682], [1.533, 9.385, 7.294], [3.312, 3.668, 7.587], [7.314, 9.8, 9.323], [9.117, 8.705, 14.827], [0.505, 9.265, 9.687], [5.182, 1.82, 8.03], [0.976, 0.056, 13.582], [5.93, 2.862, 12.692], [3.162, 2.19, 12.977], [1.046, 8.33, 8.473], [0.968, 9.562, 12.334], [7.77, 9.642, 22.134], [4.272, 0.577, 23.662], [3.791, 0.389, 15.935], [9.673, 1.977, 19.834], [0.822, 9.295, 20.007], [4.802, 9.098, 16.268], [6.691, 8.727, 15.6], [4.13, 9.519, 20.044], [8.133, 5.341, 18.233], [9.518, 5.51, 21.853], [0.766, 4.391, 22.138], [2.52, 0.254, 21.85], [2.519, 5.501, 21.844], [4.328, 7.57, 17.46], [9.52, 0.259, 21.842], [3.768, 1.666, 19.202], [9.952, 2.666, 16.483], [6.02, 6.977, 23.235], [0.768, 0.576, 23.663], [2.278, 6.922, 13.124], [2.532, 0.112, 19.446], [0.766, 3.018, 23.613], [4.36, 4.149, 19.961], [7.62, 9.279, 19.967], [4.265, 3.019, 23.616], [9.23, 5.18, 14.902], [2.518, 2.975, 21.656], [6.125, 4.357, 17.881], [7.541, 0.352, 18.107], [7.767, 5.83, 23.669], [6.234, 1.804, 17.749], [1.001, 4.403, 20.068], [9.505, 6.745, 18.869], [7.626, 1.57, 19.813], [9.519, 8.233, 21.656], [6.019, 8.231, 21.652], [6.082, 2.915, 19.412], [9.52, 6.98, 23.241], [4.27, 5.828, 23.658], [2.075, 10.052, 17.61], [9.52, 2.983, 21.655], [4.395, 6.754, 19.901], [2.52, 6.974, 23.231], [2.52, 8.227, 21.648], [9.521, 1.726, 23.236], [6.021, 0.258, 21.845], [6.02, 1.724, 23.24], [2.532, 3.275, 19.454], [7.671, 4.276, 19.925], [7.771, 0.576, 23.662], [0.769, 9.641, 22.134], [2.52, 1.724, 23.241], [9.442, 8.704, 19.347], [1.196, 1.647, 19.731], [7.769, 8.271, 23.608], [4.719, 5.733, 18.287], [4.269, 8.269, 23.606], [7.772, 3.018, 23.61], [4.269, 4.386, 22.138], [6.02, 5.506, 21.846], [7.77, 4.393, 22.14], [6.675, 6.722, 18.553], [5.901, 9.656, 17.986], [3.026, 4.494, 17.753], [0.772, 8.27, 23.607], [4.271, 9.64, 22.134], [8.378, 4.055, 16.425], [5.704, 8.288, 19.503], [0.772, 5.829, 23.664], [8.36, 2.37, 12.484], [6.014, 2.979, 21.659], [0.387, 4.602, 16.112], [9.716, 3.198, 18.345], [8.565, 1.142, 16.301], [2.354, 4.225, 15.708], [9.533, 0.268, 18.796], [5.884, 3.092, 15.596], [1.791, 6.83, 19.476], [1.333, 10.101, 15.07], [0.123, 7.366, 11.433], [8.227, 10.49, 14.575]]}, "run_times": ["melt and quench of 2 cells with the learned potential PET-MAD, 64 runs (153 atoms): 2,117 to 4,718 s each on 4 vCPUs (AMD EPYC, Intel Xeon).", "r²SCAN relaxation, 128 runs (153 atoms): 93 to 873 s each on 16 vCPUs (AMD EPYC, Intel Xeon).", "HSE06 single point, 4 runs (153 atoms): 339 to 853 s each on 16 vCPUs (AMD EPYC, Intel Xeon)."]}